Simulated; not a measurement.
{"formula": "Cs3Y3PuSe8", "space_group": "R-3m", "property": "altermagnetism and spin splitting", "method": {"name": "r²SCAN+rVV10", "program": "dft", "known_error": "Its classing of a given order agreed with a second analysis for all 137 antiferromagnets in our tests, so it is as sure as the calculated order and structure."}, "notes": ["These values belong to the calculated collinear order, which may well not be the real one, and another order would have others.", "The values leave out spin–orbit coupling.", "The remaining notes are on the crystal's structure and ground state.", "A partly filled 5f shell has several states in r²SCAN, and a calculation can end in one that is up to 0.1 eV per atom above the lowest, with another gap and another ranking of the magnetic orders.", "The moments on plutonium are the spins alone, without the orbital moment, which opposes the spin and is usually as large or larger. The real moments on plutonium, and their order, may be quite different, or they may vanish. With five 5f electrons plutonium's real moment is about 1 μB at most, and with six it is zero, so a larger spin here doesn't mean a larger real moment.", "r²SCAN puts the filled 5f levels of plutonium too high and the empty ones too low, so the real gap may be much wider than r²SCAN's.", "r²SCAN+rVV10 can choose the wrong magnetic order, or give one to a crystal that really has none."], "caution": "The crystal's structure or ground state is in some doubt; see the notes after the results.", "values": {"is_altermagnet": false, "largest_spin_moment_within_a_sphere_μB": 4.19}, "structure": {"cell": {"a": 8.37, "c": 25.184}, "sites": [["Cs", "9d", 0.5, 0, 0.5], ["Y", "9e", 0.5, 0, 0], ["Pu", "3a", 0, 0, 0], ["Se", "6c", 0, 0, 0.2713], ["Se", "18h", 0.1654, 0.8346, 0.0607]], "relaxed_in": "r²SCAN+rVV10", "starting_structure": "a calculated one from the Alexandria database"}, "ground_state": {"method": "r²SCAN+rVV10", "program": "dft", "energy_above_hull_meV_per_atom": 24, "magnetic_order": "antiferromagnetic", "kind_of_order_is_decided_in_this_method": false}, "notes_on_the_results": {"notes": ["In the calculated order, spins are parallel out to 8.37 Å, and opposed in all of the Pu–Pu pairs at 9.69 Å and in all at 12.80 Å. The real crystal's pattern can be another.", "It isn't an altermagnet, since a translation takes one spin's atoms to the other's, which makes the two spins' bands the same at every k-point. None of the orders that were searched is one.", "The remaining notes are on the crystal's structure and ground state.", "The magnetic order is undecided, since the lowest states are too close to rank with confidence.", "The ground state's band edges weren't searched for again with spin–orbit coupling, so its gap with that may be too wide."]}}